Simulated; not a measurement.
{"formula": "Ta3WS8", "space_group": "Imm2", "property": "a calculation that gave no result", "of": {"calculation": "a calculation of field gradients", "settings": {"element": "S", "spin_orbit": false}}, "method": {"name": "a calculation of field gradients, for the crystal as relaxed in r²SCAN+rVV10", "program": "dft"}, "notes": ["The remaining notes are on the crystal's structure and ground state.", "The magnetic orders were compared without spin–orbit coupling, which is strong on Ta, and can change which is lowest.", "r²SCAN+rVV10 can give a metal moments that are too large, or that the real one lacks, and can choose the wrong order."], "structure": {"cell": {"a": 3.291, "b": 24.381, "c": 5.705}, "sites": [["Ta", "2a", 0, 0, 0], ["Ta", "4d", 0, 0.2499, 0.0033], ["W", "2b", 0, 0.5, 0.008], ["S", "4d", 0, 0.0622, 0.3424], ["S", "4d", 0, 0.1858, 0.6714], ["S", "4d", 0, 0.3143, 0.6717], ["S", "4d", 0, 0.4365, 0.3342]], "relaxed_in": "r²SCAN+rVV10", "starting_structure": "a calculated one from the Materials Project"}, "ground_state": {"method": "r²SCAN+rVV10", "program": "dft", "energy_above_hull_meV_per_atom": 7, "magnetic_order": "antiferromagnetic"}, "notes_on_the_results": {"notes": ["The electrons settled in another state when they were calculated again.", "The remaining notes are on the crystal's structure and ground state.", "Spin–orbit coupling takes the ground state's density of states at the Fermi level from 0.21 to 0.26 per eV per atom."]}, "run_times": {"this_calculation": ["r²SCAN+rVV10 single point with electric field gradients, 3 runs (24 atoms, spin-polarised): from 8.7 min to 9.2 min (both of those: 225 k-points) on 16 vCPUs (AMD EPYC), summing to 27 min."]}}